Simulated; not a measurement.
{"material": "amorphous SiO₂/largely crystalline HfO₂ with an oxide layer of 75% Zr and 25% Ti", "family": "dipole layers between amorphous silica and largely crystalline hafnia", "design": {"dopant": "Zr", "codopant": "Ti", "share": 25}, "added_cations_1e14_per_cm2": {"Ti": 1.81, "Zr": 5.44}, "method": "Learned potentials made this structure. NEP89 quenched the two films, and PET-MAD relaxed them, and then, with every mass set to 25 u, melted the middle of the stack at 5000 K, held it at 3200 K for 4.5 ps, cooled it to 1400 K in 9 ps and then to 100 K, and relaxed it. r²SCAN at 500 eV (PAW, Γ point, dipole correction) then relaxed it for up to 12 steps, towards 0.12 eV/Å. Atoms tagged 0 stayed where the potentials put them, and those tagged 2 moved as one body. The undoped stacks' and crystalline oxides' values were calculated beforehand in the DFT code, with the same PAW files. A threshold shift is the vacuum step of a blank, which is the same stack with a layer of HfO₂, less this stack's.", "check_against_measurements": "This method missed its check: for six elements, differences between mean shifts were 0.32 V off, where 0.25 was allowed and predicting no change gives 0.44. That supports a large change's direction, and not its size. The other quantities are unchecked. Measured with Ti alone, in other stacks: about +0.25 V for 1 nm of its oxide (Maeng et al., Applied Physics Letters 96, 082905, 2010). No measured shift was compared for Zr.", "limits": "There is no silicon channel, gate metal or fixed charge, and the layer was put at the interface by hand. The potentials have no explicit long-range electrostatics. PET-MAD's energies favour large dipoles more than r²SCAN's do, so it probably exaggerates differences between layers. The slab's free faces can set its gap. The melt's height is fixed by an assumed volume for each oxide, which the added thickness mostly repeats.", "note": "This is one small glass. Its step scatters from glass to glass by 0.6 to 1.2 V, depending on the layer, so only the mean of many is a prediction. A state's shares are as the DFT code divides it among the atoms, and another division would give other shares.", "zero_of_the_shifts": "The blank only adds HfO₂ to HfO₂, which should shift nothing, yet its vacuum step lies 0.26 ± 0.05 V from that of the stack with no layer, for an unknown cause. So the zero of these shifts is unsure by about that much, and those from the blank were mostly more negative than the measured ones. This layer's mean shift is negative from the blank and positive from the stack with no layer, so the calculation doesn't show which way it moves a threshold.", "threshold_shift_of_all_cells_V": {"mean": -0.047, "standard_error": 0.061, "cells": 127, "mean_from_the_stack_with_no_layer": 0.218}, "r2SCAN": {"vacuum_step_hafnia_less_silica_eV": -2.013, "slab_gap_eV": 3.401, "highest_filled_state_shares": {"O": 0.95, "Si": 0.01, "Hf": 0.01, "Zr": 0.03, "Ti": 0.01}, "lowest_empty_state_shares": {"O": 0.2, "Si": 0.0, "Hf": 0.04, "Zr": 0.0, "Ti": 0.76}, "threshold_shift_V": 1.047, "largest_force_left_eV_per_angstrom": 0.062, "dopants": {"Ti": {"effective_coordination_number": 4.47, "oxygen_bond_angstrom": 1.891, "share_of_its_oxygens_on_Si": 0.3, "share_of_its_oxygens_on_Hf": 0.6}, "Zr": {"effective_coordination_number": 4.99, "oxygen_bond_angstrom": 2.076, "share_of_its_oxygens_on_Si": 0.41, "share_of_its_oxygens_on_Hf": 0.48}}, "Si_O_Si_bridges": 41, "oxygens_on_one_Si": 14, "O_O_bonds": 0}, "HSE06_on_that_structure": {"vacuum_step_hafnia_less_silica_eV": -2.162, "slab_gap_eV": 4.72}, "structure_from_the_learned_potentials": {"cell_angstrom": [10.5, 10.5, 29.0], "elements": "O Si Si Si O O O Si O O O O O O O Si O O Si Si O O Si O O Si O O Si O Si O Si O Si O O O Si O O O O O Si Si O O O Si O O O O Si O O Si O O O O O Si O Si O Si Si Si O O O O Hf O O O Hf Hf O Hf O Hf Hf O O Hf O O O O Hf O O O O Hf Hf O O O Hf O O Hf O O O O Hf O Hf Hf O O Hf Hf Hf O O O O O O O O O Hf O O Hf Hf Hf Hf O O O O Hf O O O O O Zr O O Ti O O O Zr O O O O O Zr O O O O O Zr Ti Zr Zr", "tags": "000101011001010100111011011100010111100000010000100101010111101011000101121212111112222212121112122222221121222112121211212212111121221211222111111111111111111111111111", "positions_angstrom": [[7.743, 0.365, 5.581], [9.655, 6.299, 8.2], [7.18, 1.645, 6.456], [7.374, 0.843, 11.405], [1.966, 5.513, 5.783], [2.344, 3.464, 9.618], [10.245, 7.582, 7.415], [2.295, 9.167, 10.363], [1.348, 1.712, 11.214], [6.762, 8.245, 5.387], [7.498, 1.3, 8.034], [10.18, 3.053, 9.852], [8.402, 5.485, 7.55], [5.925, 1.054, 12.088], [0.429, 5.288, 8.122], [2.445, 9.991, 14.673], [3.124, 0.401, 6.808], [3.268, 7.054, 7.546], [3.892, 6.474, 11.144], [7.411, 4.131, 14.651], [7.243, 2.6, 14.119], [9.973, 4.476, 5.83], [8.923, 6.419, 11.175], [7.493, 7.006, 11.642], [5.882, 6.712, 7.374], [9.09, 3.291, 11.029], [8.39, 0.358, 12.578], [7.275, 10.265, 10.16], [1.796, 0.036, 7.678], [5.55, 1.588, 6.257], [4.544, 6.226, 8.132], [2.948, 7.755, 10.822], [3.195, 3.532, 8.224], [9.319, 6.867, 9.667], [10.151, 3.211, 14.017], [9.11, 4.364, 14.816], [7.865, 2.272, 10.798], [1.057, 1.199, 8.572], [6.973, 10.341, 8.583], [4.412, 6.795, 5.248], [4.245, 4.676, 7.75], [9.366, 8.758, 5.396], [4.045, 2.17, 8.333], [8.654, 4.833, 11.021], [7.913, 9.271, 5.976], [8.308, 4.665, 6.152], [7.144, 5.593, 5.349], [2.264, 9.379, 8.723], [1.102, 2.166, 18.217], [2.872, 6.86, 5.968], [5.365, 10.351, 8.225], [4.678, 6.253, 9.729], [7.734, 9.245, 7.625], [3.174, 10.37, 11.072], [6.051, 6.814, 5.762], [6.573, 0.226, 14.853], [7.751, 3.126, 6.126], [6.496, 6.752, 12.884], [0.857, 9.218, 11.134], [3.485, 2.012, 12.768], [9.651, 3.082, 12.507], [1.903, 3.441, 7.212], [1.82, 8.514, 14.314], [0.908, 4.65, 6.689], [3.067, 5.225, 11.741], [2.478, 0.959, 12.064], [0.64, 10.018, 6.707], [0.274, 8.526, 6.215], [4.538, 0.976, 7.375], [1.13, 2.356, 9.744], [1.712, 7.989, 5.578], [1.893, 0.143, 16.051], [8.815, 0.576, 19.775], [2.192, 5.74, 21.931], [10.019, 2.293, 19.558], [10.165, 2.244, 21.725], [1.181, 3.625, 13.918], [2.192, 9.24, 21.934], [4.757, 2.289, 19.628], [4.578, 5.701, 19.655], [6.074, 3.994, 20.067], [9.853, 5.685, 19.677], [3.542, 0.748, 19.201], [3.658, 9.239, 23.332], [6.322, 0.496, 22.23], [7.438, 2.247, 21.932], [4.91, 5.745, 21.747], [6.322, 7.494, 22.23], [9.544, 9.484, 14.399], [4.953, 0.493, 23.704], [3.17, 5.427, 14.841], [7.768, 3.996, 23.748], [9.88, 9.22, 19.701], [6.768, 4.306, 16.143], [0.791, 4.033, 20.005], [7.435, 9.245, 21.935], [0.753, 4.194, 16.464], [3.658, 2.238, 23.332], [8.915, 2.244, 23.312], [10.207, 7.494, 23.679], [7.767, 0.497, 23.747], [10.163, 5.743, 21.724], [3.657, 5.739, 23.329], [4.91, 9.244, 21.748], [0.783, 7.566, 20.108], [1.889, 0.279, 18.05], [2.51, 7.488, 23.748], [0.822, 0.298, 19.972], [2.51, 3.989, 23.747], [4.953, 7.49, 23.705], [1.078, 0.489, 22.212], [3.501, 7.48, 19.948], [2.078, 7.481, 18.517], [1.078, 3.989, 22.21], [8.738, 4.008, 19.838], [2.51, 0.488, 23.752], [7.292, 3.944, 18.307], [8.915, 5.743, 23.312], [2.003, 4.069, 18.082], [6.107, 2.218, 18.116], [10.208, 3.991, 23.68], [6.0, 7.601, 20.002], [10.206, 0.494, 23.68], [4.953, 3.992, 23.706], [4.931, 7.088, 16.057], [4.911, 2.246, 21.749], [5.997, 0.443, 20.058], [8.649, 2.384, 17.993], [4.686, 9.3, 19.516], [1.738, 0.235, 13.345], [2.193, 2.238, 21.934], [7.218, 7.442, 18.323], [1.077, 7.49, 22.21], [8.914, 9.243, 23.312], [9.406, 8.856, 16.332], [7.437, 5.744, 21.933], [3.158, 9.107, 18.06], [8.696, 7.332, 19.804], [7.768, 7.494, 23.746], [6.322, 3.995, 22.23], [10.163, 9.244, 21.725], [6.853, 5.34, 13.69], [5.945, 9.259, 17.89], [8.463, 9.148, 18.272], [5.001, 6.722, 12.288], [4.583, 4.994, 16.101], [3.228, 5.88, 17.985], [3.513, 3.928, 19.737], [10.029, 5.452, 16.432], [10.0, 6.972, 12.272], [4.084, 10.138, 14.647], [4.719, 3.435, 14.48], [5.76, 8.713, 15.502], [5.982, 5.686, 18.179], [10.319, 7.079, 15.807], [8.624, 5.597, 17.792], [7.627, 7.899, 16.316], [0.66, 5.94, 18.136], [5.32, 1.532, 13.885], [0.509, 9.077, 17.916], [8.512, 0.221, 16.406], [3.647, 3.494, 17.136], [6.531, 8.025, 13.852], [9.805, 1.831, 14.758], [3.019, 4.111, 13.412], [8.423, 0.67, 14.441], [7.517, 0.607, 18.194], [0.327, 8.659, 12.974]]}, "structure_after_r2SCAN": {"cell_angstrom": [10.5, 10.5, 29.0], "elements": "O Si Si Si O O O Si O O O O O O O Si O O Si Si O O Si O O Si O O Si O Si O Si O Si O O O Si O O O O O Si Si O O O Si O O O O Si O O Si O O O O O Si O Si O Si Si Si O O O O Hf O O O Hf Hf O Hf O Hf Hf O O Hf O O O O Hf O O O O Hf Hf O O O Hf O O Hf O O O O Hf O Hf Hf O O Hf Hf Hf O O O O O O O O O Hf O O Hf Hf Hf Hf O O O O Hf O O O O O Zr O O Ti O O O Zr O O O O O Zr O O O O O Zr Ti Zr Zr", "tags": "000101011001010100111011011100010111100000010000100101010111101011000101121212111112222212121112122222221121222112121211212212111121221211222111111111111111111111111111", "positions_angstrom": [[7.743, 0.365, 5.581], [9.655, 6.299, 8.2], [7.18, 1.645, 6.456], [7.321, 0.853, 11.332], [1.966, 5.513, 5.783], [2.332, 3.461, 9.614], [10.245, 7.582, 7.415], [2.296, 9.173, 10.344], [1.282, 1.728, 11.19], [6.762, 8.245, 5.387], [7.498, 1.3, 8.034], [10.138, 3.049, 9.748], [8.402, 5.485, 7.55], [5.867, 1.049, 12.007], [0.429, 5.288, 8.122], [2.488, 9.944, 14.535], [3.124, 0.401, 6.808], [3.268, 7.054, 7.546], [3.91, 6.503, 11.112], [7.423, 4.126, 14.475], [7.237, 2.607, 13.932], [9.973, 4.476, 5.83], [8.912, 6.379, 11.121], [7.502, 7.028, 11.549], [5.882, 6.712, 7.374], [9.018, 3.278, 10.893], [8.352, 0.376, 12.482], [7.261, 10.221, 10.151], [1.796, 0.036, 7.678], [5.55, 1.588, 6.257], [4.544, 6.226, 8.132], [2.999, 7.802, 10.829], [3.195, 3.532, 8.224], [9.35, 6.884, 9.656], [10.139, 3.183, 13.84], [9.114, 4.336, 14.631], [7.782, 2.27, 10.681], [1.057, 1.199, 8.572], [6.973, 10.341, 8.583], [4.412, 6.795, 5.248], [4.245, 4.676, 7.75], [9.366, 8.758, 5.396], [4.045, 2.17, 8.333], [8.57, 4.815, 10.901], [7.913, 9.271, 5.976], [8.308, 4.665, 6.152], [7.144, 5.593, 5.349], [2.264, 9.379, 8.723], [1.132, 2.088, 18.003], [2.872, 6.86, 5.968], [5.365, 10.351, 8.225], [4.711, 6.276, 9.72], [7.734, 9.245, 7.625], [3.143, 10.413, 11.012], [6.051, 6.814, 5.762], [6.582, 0.291, 14.805], [7.751, 3.126, 6.126], [6.518, 6.798, 12.798], [0.85, 9.148, 11.099], [3.45, 2.023, 12.718], [9.587, 3.039, 12.359], [1.903, 3.441, 7.212], [1.923, 8.444, 14.221], [0.908, 4.65, 6.689], [3.04, 5.26, 11.646], [2.434, 0.98, 12.007], [0.64, 10.018, 6.707], [0.274, 8.526, 6.215], [4.538, 0.976, 7.375], [1.101, 2.37, 9.713], [1.712, 7.989, 5.578], [1.935, 0.125, 15.889], [8.855, 0.505, 19.511], [2.213, 5.659, 21.662], [10.023, 2.228, 19.294], [10.186, 2.164, 21.455], [1.148, 3.644, 13.702], [2.214, 9.159, 21.665], [4.771, 2.229, 19.352], [4.592, 5.619, 19.408], [6.099, 3.909, 19.804], [9.897, 5.611, 19.407], [3.575, 0.663, 18.989], [3.68, 9.158, 23.062], [6.344, 0.415, 21.96], [7.459, 2.166, 21.663], [4.931, 5.664, 21.478], [6.344, 7.413, 21.96], [9.582, 9.435, 14.211], [4.974, 0.412, 23.435], [3.094, 5.394, 14.769], [7.79, 3.915, 23.479], [9.9, 9.13, 19.444], [6.793, 4.249, 15.971], [0.819, 3.978, 19.737], [7.456, 9.165, 21.665], [0.752, 4.088, 16.244], [3.679, 2.158, 23.062], [8.936, 2.163, 23.043], [10.228, 7.414, 23.41], [7.788, 0.416, 23.478], [10.185, 5.662, 21.455], [3.678, 5.658, 23.06], [4.931, 9.164, 21.479], [0.816, 7.477, 19.845], [1.916, 0.203, 17.864], [2.531, 7.408, 23.478], [0.85, 0.201, 19.733], [2.532, 3.908, 23.478], [4.975, 7.41, 23.435], [1.1, 0.408, 21.943], [3.527, 7.395, 19.696], [2.121, 7.404, 18.26], [1.099, 3.908, 21.94], [8.767, 3.94, 19.583], [2.531, 0.408, 23.483], [7.32, 3.855, 18.051], [8.936, 5.662, 23.042], [2.027, 3.972, 17.83], [6.135, 2.137, 17.858], [10.23, 3.91, 23.411], [6.03, 7.544, 19.734], [10.227, 0.413, 23.411], [4.975, 3.912, 23.436], [4.972, 7.056, 15.845], [4.932, 2.165, 21.479], [6.035, 0.368, 19.796], [8.671, 2.314, 17.736], [4.723, 9.233, 19.257], [1.736, 0.19, 13.26], [2.214, 2.157, 21.664], [7.26, 7.339, 18.073], [1.099, 7.409, 21.94], [8.935, 9.163, 23.043], [9.429, 8.765, 16.112], [7.458, 5.664, 21.663], [3.191, 9.035, 17.826], [8.726, 7.238, 19.559], [7.789, 7.413, 23.477], [6.344, 3.914, 21.961], [10.184, 9.163, 21.455], [6.895, 5.393, 13.595], [5.964, 9.227, 17.618], [8.461, 9.061, 18.061], [5.003, 6.703, 12.277], [4.593, 4.98, 15.932], [3.261, 5.789, 17.735], [3.525, 3.857, 19.521], [10.075, 5.4, 16.194], [10.01, 6.827, 12.245], [4.121, 10.114, 14.511], [4.752, 3.51, 14.312], [5.738, 8.737, 15.35], [5.994, 5.612, 17.942], [10.346, 7.014, 15.508], [8.66, 5.536, 17.544], [7.659, 7.83, 16.103], [0.692, 5.891, 17.855], [5.312, 1.562, 13.795], [0.532, 8.989, 17.666], [8.608, 0.139, 16.222], [3.699, 3.384, 16.958], [6.573, 8.115, 13.704], [9.825, 1.811, 14.607], [3.003, 4.128, 13.283], [8.438, 0.657, 14.306], [7.533, 0.523, 17.949], [0.383, 8.505, 12.914]]}, "run_times": ["melt and quench of 2 cells with the learned potential PET-MAD, 64 runs (168 atoms): 2,771 to 4,837 s each on 4 vCPUs (AMD EPYC, Intel Xeon).", "r²SCAN relaxation, 128 runs (168 atoms): 106 to 725 s each on 16 vCPUs (AMD EPYC, Intel Xeon).", "HSE06 single point, 4 runs (168 atoms): 511 to 561 s each on 16 vCPUs (AMD EPYC)."]}